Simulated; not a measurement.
{"formula": "SrCaAg2Bi2", "space_group": "P3m1", "property": "band gap under pressure", "method": {"name": "r²SCAN+rVV10, from cells of slightly less and more volume with the shape and atoms relaxed, at 0 K", "program": "dft", "known_error": "In our tests of r²SCAN on nine mostly stiff crystals without moments, the gap's dE/d ln V was on average 1.0 eV from the measured one and its dE/dP 7 meV per GPa, though a soft crystal's error per GPa can be many times that."}, "caution": "Some of these results are doubtful; see the notes after them.", "values": {"gap_slope_with_pressure_meV_per_GPa": null, "gap_slope_with_log_volume_eV": null, "least_direct_gap_slope_with_log_volume_eV": null, "hydrostatic_bulk_modulus_GPa": 42.9}, "structure": {"cell": {"a": 4.862, "c": 8.052}, "sites": [["Sr", "1a", 0, 0, 0], ["Ca", "1a", 0, 0, 0.4961], ["Ag", "1b", "1/3", "2/3", 0.3193], ["Ag", "1c", "2/3", "1/3", 0.7793], ["Bi", "1b", "1/3", "2/3", 0.7111], ["Bi", "1c", "2/3", "1/3", 0.2289]], "relaxed_in": "r²SCAN+rVV10", "starting_structure": "a calculated one from the Open Quantum Materials Database"}, "ground_state": {"method": "r²SCAN+rVV10", "program": "dft", "energy_above_hull_meV_per_atom": 3, "band_gap_eV": 0.06, "band_gap_with_spin_orbit_eV": 0.0, "magnetic_order": "none"}, "notes_on_the_results": {"notes": ["With 1% less and more volume (steps of 0.01 in ln V), and the shape and atoms relaxed, the pressure changes by +0.44 and −0.42 GPa, which is a bulk modulus of 42.9 GPa. Each 1% of volume changes a by 0.18% and c by 0.64%.", "The r²SCAN+rVV10 gap falls under 0.05 eV, which counts as none, when stretched, so no slope is given. From the squeezed cell to the stretched one, the conduction bands begin 0.089, 0.065 and 0.039 eV above the top of the valence bands.", "Spin–orbit coupling closes the gap in r²SCAN+rVV10, so these values, which leave it out, may be far off.", "The remaining notes are on the crystal's structure and ground state.", "In r²SCAN+rVV10, a gap as narrow as this crystal's is often half the real one, or less.", "Spin–orbit coupling takes the ground state's density of states at the Fermi level from 0.00 to 0.03 per eV per atom."]}, "run_times": {"this_property": ["r²SCAN+rVV10 relaxation in a fixed cell, 5 runs (6 atoms, 600 k-points): from 9 s (1 step) to 21 s (5 steps) on 16 vCPUs (AMD EPYC), summing to 73 s.", "r²SCAN+rVV10 single point with band energies, 3 runs (6 atoms, 320 k-points, bands at 161 k-points): 10 to 13 s each on 16 vCPUs (AMD EPYC), summing to 34 s.", "Together these used 29 vCPU-minutes."]}}